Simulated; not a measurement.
{"formula": "SrCo4Ga8", "space_group": "I4/mmm", "property": "magnetic ground state among collinear orders", "method": {"name": "r²SCAN", "program": "dft", "known_error": "On metals of V to Ni other than oxides and halides in our tests, it told rightly whether a magnet has a net moment or is an antiferromagnet in 82 of 96, made strong magnets' net moments 14% too large on average, and gave moments to 13 of 22 that have no magnetic order. Its competing phases and elements may have used any of our builds. Put on one zero, their energies agreed within 0.13 meV per atom in nine of ten, but about one magnetic run in fifty ended in another state."}, "notes": ["The moments are spins alone, and a site's is that within a sphere whose radius is about 0.4 of its atom's shortest bond.", "A label such as Ga1 counts that element's sites, in the structure's order.", "Moments that are too large can reverse the polarisation's sign, as they do in iron.", "r²SCAN puts the magnetic metals Cr, Fe and Co too low in energy beside many of their compounds, so one that has been made can seem unstable, most of all where that element is among its competing phases.", "In our tests r²SCAN made most magnetic metals' net moments too large, a few by over half. A weak moment can be several times too large, and even a large one may not be real."], "caution": "Some of these results are doubtful; see the notes after them.", "values": {"magnetic_order": "ferromagnetic", "kind_of_order_is_decided_in_this_method": false, "net_moment_μB_per_formula_unit": 5.38, "magnetisation_T": 0.32, "site_moments_μB": {"Co": 1.46, "Ga1": -0.04}, "spin_polarisation_at_fermi_level_percent": -28, "list_of_orders": [{"order": "parallel spins", "energy_meV_per_magnetic_atom": 0}, {"order": "spins opposed in none of the Co–Co pairs at 2.52 Å, half at 4.39 Å and all at 6.21 Å", "energy_meV_per_magnetic_atom": 9.0}, {"order": "spins opposed in none of the Co–Co pairs at 2.52 Å, half at 4.39 Å and half at 6.21 Å", "energy_meV_per_magnetic_atom": 19.2}, {"order": "spins opposed in all of the Co–Co pairs at 2.52 Å, all at 4.39 Å and none at 6.21 Å", "energy_meV_per_magnetic_atom": 30}]}, "structure": {"cell": {"a": 8.776, "c": 5.046}, "sites": [["Sr", "2a", 0, 0, 0], ["Co", "8f", 0.25, 0.25, 0.25], ["Ga", "8i", 0.3447, 0, 0], ["Ga", "8j", 0.2648, 0.5, 0]], "relaxed_in": "r²SCAN", "starting_structure": "a calculated one from the Alexandria database"}, "ground_state": {"method": "r²SCAN", "program": "dft", "energy_above_hull_meV_per_atom": 96}, "notes_on_the_results": {"notes": ["By their coarse meshes of k-points, the list's energies can be several meV off.", "The polarisation is averaged over about 0.1 eV, and is negative since it favours the minority spin.", "The magnetic order is undecided, since the lowest states are too close to rank with confidence. One of them has opposed spins and no net moment, and the values are for another.", "This is the lowest state found from ten collinear starts. The list's distances and energies, per Co, are from rougher runs with fewer k-points, on the structure relaxed from parallel spins. With the two compared states relaxed and with the full k-points, the best other state (spins opposed in all of the pairs at 2.52 Å, all at 4.39 Å and none at 6.21 Å) lies 2.7 meV per Co higher. The list leaves out further states, from +30 up.", "The best other state, which lay at +30 meV per Co in the rougher runs, has relaxed into a structure that differs from the ground state's by a strain of up to 2.5%. A start with parallel spins that is relaxed from there reaches no clearly lower form."]}}